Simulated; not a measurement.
{"formula": "BaAgScS3", "space_group": "Pnma", "property": "point defect", "of": {"defect": "Mn on Sc's site"}, "method": {"name": "r²SCAN supercell at one k-point, searched from several starting structures in PBEsol, corrected for its size, and set against HSE06's band edges", "program": "VASP 6.6.1, with our DFT code for the band edges and the permittivity, and pydefect 0.10.1 for the correction", "known_error": "Twenty-nine levels of Ti to Cu, nearly all in tetrahedral semiconductors, were 0.2 eV from measured ones on average, but both in gaps of over 3.5 eV were 0.8 too high; formation energies were 0.5 eV off for Schottky and Frenkel pairs, nearly all in halides, and a like calculation of neutral oxygen vacancies was 0.8 eV off."}, "notes": ["Charges from +4 to −2 were calculated, in a supercell of 72 atoms whose images lie 10.1 Å apart. There, at one mean-value k-point, away from Γ, VASP relaxed 42 defect structures with PBEsol, and then, with r²SCAN, the best at each charge that the defect held. A relaxation stops, often at its first step in the second functional, once it is predicted to gain under 4 meV more in the first or 8 meV in the second, and that gain is counted. One that runs out of steps may have up to 50 meV left. The size correction (after Kumagai and Oba) uses a static permittivity of 13 to 20 by axis.", "Only the nearest neighbours are listed, so longer bonds may be left out.", "The remaining notes are on the crystal's structure and ground state.", "r²SCAN puts Cu's and Ag's filled d levels too high, so such a compound's gap is typically 0.6 to 1.1 eV too narrow, and can close."], "caution": "Some of these results are doubtful; see the notes after them.", "structure": {"cell": {"a": 13.721, "b": 4.006, "c": 10.132}, "sites": [["Ag", "4c", 0.0047, 0.25, 0.0959], ["Ba", "4c", 0.2651, 0.25, 0.5464], ["Sc", "4c", 0.4837, 0.25, 0.838], ["S", "4c", 0.1073, 0.25, 0.8612], ["S", "4c", 0.136, 0.25, 0.2666], ["S", "4c", 0.4097, 0.25, 0.0684]], "relaxed_in": "r²SCAN", "starting_structure": "a calculated one from the Open Quantum Materials Database"}, "values": {"host_band_gap_eV": 1.88, "stable_charges": [0, -1], "transition_levels": [{"charges": "0/-1", "above_valence_band_eV": 0.52, "below_conduction_band_eV": 1.36}], "formation_energy_with_fermi_level_at_valence_band_top_eV": {"+1": 0.64, "0": 0.63, "-1": 1.15}, "formation_energy_with_fermi_level_in_mid_gap_eV": 0.21, "growth_for_these_energies": {"favours_the_defect": "most", "chemical_potentials_from_elements_at_0_K_eV": {"Mn": -2.08, "Sc": -5.36}, "in_equilibrium_with": ["the phases into which the crystal would decompose, in its place", "solid BaAg₂S₂ from our own calculations", "solid Ba₃Sc₂S₆ from our own calculations", "solid BaAgSc₃S₆ from the Materials Project", "solid BaMnS₃ from OQMD", "solid BaMnS₂ from the Materials Project"]}, "unpaired_electrons": {"0": 4, "-1": 5}, "capture_of_a_carrier": {"charge_before": 0, "captures": "electron", "zero_phonon_line_eV": 1.36, "relaxation_energy_eV": null, "mean_phonon_energy_meV": null, "huang_rhys_factor": null, "classical_barrier_to_nonradiative_capture_eV": null, "emission_peak_if_radiative_eV": null, "emission_width_at_300_K_eV": null}}, "ground_state": {"method": "r²SCAN", "program": "our DFT code", "energy_above_hull_meV_per_atom": 22, "magnetic_order": "none"}, "notes_on_the_results": {"notes": ["Aligned by the mean electrostatic potential, HSE06's valence-band top lies 0.40 eV below r²SCAN's, and its conduction-band bottom 0.23 eV above r²SCAN's, whose gap is 1.26 eV with the supercell's settings. Unless it is said below, a deep level stays put while those edges move, so its depth changes by that edge's shift.", "No positive state was found to be stable in the gap (though the crossing (+1/0) lies only 0.01 eV inside the valence band).", "At a charge of 0, with four unpaired electrons and 94% of the atoms' spin on one Mn, it has 5 S at 2.36 to 2.77 Å, where Sc had 6 S at 2.55 to 2.69 Å (of which 1 S is now 3.28 Å away), and lies 0.3 Å off the site. At a charge of −1, with five unpaired electrons and 96% of the atoms' spin on one Mn, it has 5 S at 2.49 to 2.84 Å, where Sc had 6 S at 2.55 to 2.69 Å (of which 1 S is now 3.16 Å away).", "These energies put the crystal 22 meV per atom above its competing phases of other formulas, which is within the functional's error, so it is taken as level with them, which narrows the chemical potentials' range or fixes them.", "At a charge of 0 the defect can capture an electron from the conduction-band bottom, which frees 1.36 eV. The energy that the atoms then give to phonons is too sensitive to the small forces that were left on the initial structure, so it isn't given, and nor is what follows from it. Any error in HSE06's gap passes into these energies. Transitions within Mn's own d or f shells weren't calculated.", "At a charge of +1 at least one starting structure didn't settle, or rearranged the whole cell, and is left out. Where Mn has a partly filled d or f shell, its levels are less sure, since r²SCAN misplaces such a shell.", "With the Fermi level at the valence-band top, the formation energy is 2.88 eV at a charge of +2 and 6.22 eV at −2. By these runs those charges are never stable, and in a larger cell the defect may not keep them.", "Elemental Mn is taken as antiferromagnetic, body-centred cubic δ-Mn. That came out below α-Mn, the real form at room temperature, in the collinear magnetic orders that we calculated. With the Fermi level less than 0.73 eV below the conduction-band bottom its energy is below zero, so it would form until it had pushed the Fermi level back."]}, "run_times": {"this_property": ["Our DFT code, r²SCAN single point (24 atoms, 20 k-points): 15 s on 4 vCPUs (Intel Xeon).", "Our DFT code, HSE06 single point (24 atoms, 32 k-points): 2.3 min on 32 vCPUs (Intel Xeon).", "Our DFT code, r²SCAN single point with band energies (24 atoms, 63 k-points, bands at 4 k-points): 12 s on 16 vCPUs (Intel Xeon).", "Our DFT code, r²SCAN DFPT Γ-point phonons, permittivity and Born charges with their ground state (24 atoms, 48 k-points, further k-points of its own for the field's response): 4.8 min on 16 vCPUs (Intel Xeon).", "pydefect, finite-size charge corrections, 41 runs: 1 to 3 s each on 4 vCPUs, summing to 89 s.", "Its runs, timed or not, include those on the perfect crystal, and any on an element, but not those behind its hull of competing phases."]}}